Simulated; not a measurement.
{"fragment": "Si2Cl6", "formula": "Si2Cl6", "covered_by": "Si*, 21 in the cell, or 16.9 a nm²", "face": "tetragonal MoSi₂(112)", "about": "Part of a network of reactions for the thermal atomic layer deposition of MoSi2 on itself. The slab was cut from the crystal at rev-vdW-DF2's lattice (a = 3.215, c = 7.867 Å), and is 8.3 Å thick, with its lowest 57% of atoms held and Si outermost. In rev-vdW-DF2 it had the lowest surface energy of 19 endings of 9 low-index faces that aren't polar, each in its smallest cell, at chemical potentials midway between those of the film's equilibria with its two neighbouring solids. In rev-vdW-DF2's tests of this slab with Cl, CO and an adatom, a finer k-mesh than the energies' moved an energy of adsorption by up to 0.02 eV (1.8%), a wider cell (where the site was the same) by 0.03 eV (2.3%), and more held layers by 0.09 eV (7.4%), where the percentages are of those energies' mean size. Its outer atoms shift off their symmetric places, in patterns that lie within 0.02 eV a cell of one another. The film is taken to be this form of the crystal, though it may grow in another, or be amorphous.", "method": "Plane-wave PAW DFT in our DFT code. rev-vdW-DF2 made the structures and vibrations, from starts that learned potentials proposed, and r²SCAN+rVV10, optB88-vdW and RPBE are single points on those structures. optB88-vdW is close kin to rev-vdW-DF2, so their agreement shows little. RPBE has no dispersion, so it binds large fragments too weakly, to the slab and to each other. A star marks what is adsorbed. Energies are electronic, with no zero-point energy unless they say so. PET-MAD ran with D3 dispersion. The slab is Mo24Si60, with its lowest 48 atoms held, in a cell of 1.24 nm² by 30 Å, with a dipole correction. Its k-mesh is 2×2 shifted for structures and 3×3 for energies, which are extrapolated from a Gaussian smearing of 0.2 eV. Each energy had a search for lower electronic states. rev-vdW-DF2's also tested for a magnet, and the other methods have spin only where it found one. In a bond or a structure the slab's atoms are marked (s) and the layer's (l), and z is from the slab's highest atom under the layer alone. Atoms count as bonded within 1.22 times the sum of their covalent radii plus 0.1 Å, and hollows of different stacking aren't told apart. Wavenumbers are with the slab held still, so by the reduced mass the stretch of a bond to one of its atoms is too low, by up to about half where that atom is much the lighter. The layer is held still too, so the stretch of a heavy atom's bond to one of its light atoms can be several times too low. The layer serves as the surface. Its atoms stay near their places in the lowest arrangement found in which all touch the slab, and none of the slab's moves by over about 1.8 Å. Each energy is taken against that layer alone. Whatever the equation names is added to the whole layer. Whether such a layer would form, or last at a process's temperature, isn't tested here.", "the_layer_alone_in_rev-vdW-DF2": {"copies_by_their_bonds": {"Si to 1 Si": 10, "Si to 1 Mo and 2 Si": 5, "Si to 1 Mo and 3 Si": 2, "no bond to the slab": 2, "Si to 1 Mo and 1 Si": 1, "Si to 1 Mo and 4 Si": 1}, "contacts_of_bonding_length_between_copies": {"Si–Si": 33}, "it_rebuilds_the_face": "It moves atoms of the slab by up to about 1.6 Å."}, "known_errors": ["Against 9 binding energies of H, O and small molecules on Ru, Rh and Ir, derived from measurements, the mean absolute error was 0.33 eV (29% of the mean size) in rev-vdW-DF2, 0.49 (43%) in r²SCAN+rVV10, 0.33 (29%) in optB88-vdW and 0.29 (25%) in RPBE. In rev-vdW-DF2, all of them were too strong. RPBE's error is mostly that of NH₃ and two alkanes, which it binds too weakly or not at all. In rev-vdW-DF2, 7 differences between them of over 0.2 eV (0.61 on average) were 25% off, and 100% had the right sign. So rev-vdW-DF2 missed our pass mark (0.2 eV and 25%, with differences under 50% off and 85% right in sign). Trends between faces are barely tested. No measured case had a halogen, a precursor or a large ligand, or was on Mo or a compound.", "That check is of clean faces. Among spectators only two values were checked, water's binding among O on Ru and CO's barrier to burning among O on Rh (with 0.44 of a layer, against the measured 0.5), and the mean absolute error was 0.18 eV (20% of the mean size) in rev-vdW-DF2, 0.33 (37%) in r²SCAN+rVV10, 0.18 (21%) in optB88-vdW and 0.27 (30%) in RPBE. These are too few for a pass.", "A lower arrangement may exist. A fragment that is no step's reactant has seldom had such a start.", "Of 161 random states and tops on covered faces, a search twice as long from another seed found one lower by over 0.1 eV for 29 (18%), by 1.12 eV at most, and only a higher one for 25. It found one for 1 of the 2 that had none.", "In 14 random cases with no spin in the narrower cells, VASP's r²SCAN+rVV10 gave the saddles' heights over their two ends within 0.008 eV of this program's on average (1.0% of their mean size), and 0.04 eV at worst."], "search": "The learned potential PET-MAD relaxed 112 starts, and then 96 changes to the lowest. The starts brought the free molecule down onto the layer, so a lower form may lie behind a barrier. Another learned potential relaxed the lowest again, with more starts. DFT relaxed 5 of the proposed structures.", "reaction": "Si2Cl6(g) → Si2Cl6*", "its_energy_eV": {"covered": {"rev-vdW-DF2": -0.66, "r²SCAN+rVV10": -0.68, "optB88-vdW": -0.82, "RPBE": 0.57, "range": "1.39 eV, 204% of their mean size (0.16 eV without RPBE)", "signs": "differ, but only by RPBE's"}, "clean": {"rev-vdW-DF2": -0.58, "r²SCAN+rVV10": -0.6, "optB88-vdW": -0.73, "RPBE": 0.38}}, "rise_from_the_clean_face_eV": {"rev-vdW-DF2": -0.08, "r²SCAN+rVV10": -0.08, "optB88-vdW": -0.08, "RPBE": 0.19, "range": "0.27 eV, 251% of their mean size (0.00 eV without RPBE)", "signs": "differ, but only by RPBE's"}, "in_rev-vdW-DF2": {"bonded": "no bond to the slab", "bonded_on_the_clean_face": "no bond to the slab", "bonds_to_the_slab_Å": "none, and the nearest contact is 3.62 Å", "own_bonds_Å": {"Cl1–Si2": 2.06, "Si2–Cl3": 2.06, "Si2–Cl4": 2.05, "Si2–Si5": 2.38, "Si5–Cl6": 2.05, "Si5–Cl7": 2.05, "Si5–Cl8": 2.06}, "bader_charge_e": -0.1, "bader_charges_e": {"Cl1": -0.73, "Si2": 2.13, "Cl3": -0.74, "Cl4": -0.71, "Si5": 2.14, "Cl6": -0.71, "Cl7": -0.73, "Cl8": -0.74}, "work_function_eV": {"the_layer_alone": 4.62, "with_it": 4.63}, "wavenumbers_cm-1": "10 14 19 28 38 46 47 80 89 112 123 130 162 171 186 200 225 321 426 546 552 554 567 575", "structure_Å": "Cl1 0.00 0.00 4.70; Si2 0.74 -1.68 5.63; Cl3 2.52 -2.26 4.77; Cl4 1.17 -1.16 7.57; Si5 -0.93 -3.36 5.67; Cl6 -1.42 -3.70 7.63; Cl7 -0.37 -5.16 4.86; Cl8 -2.62 -2.64 4.73"}, "doubts": ["Some of these results are doubtful; see the notes after them."], "notes_on_the_results": {"doubts": ["Si2Cl6* moves distant atoms of the slab or the layer by up to 0.57 Å, so its energy may include a change of the face itself."]}, "run_times": ["a search for a fragment's layers with the learned potential PET-MAD (113 atoms): 2,237 s on 16 vCPUs (AMD EPYC).", "anneals by molecular dynamics, and relaxations with a learned potential, and not DFT (105 atoms): 147 s on one shared H100.", "relaxations with a learned potential, and not DFT, 2 runs (105 to 113 atoms): 1 to 20 s each on one shared H100.", "rev-vdW-DF2 relaxation of a slab in our DFT code, 10 runs (105 to 113 atoms): 83 to 713 s each on 16 vCPUs (AMD EPYC, Intel Xeon).", "rev-vdW-DF2 single point on a slab in our DFT code, with a search for lower electronic states, 6 runs (105 to 113 atoms): 54 to 846 s each on 16 vCPUs (AMD EPYC, Intel Xeon).", "a search for a fragment's poses with the learned potential PET-MAD (113 atoms): 2,212 s on 16 vCPUs (Intel Xeon).", "r²SCAN+rVV10 single point on a slab in our DFT code, with a search for lower electronic states, 3 runs (105 to 113 atoms): 294 to 301 s each on 16 vCPUs (Intel Xeon).", "optB88-vdW single point on a slab in our DFT code, with a search for lower electronic states, 3 runs (105 to 113 atoms): 58 to 162 s each on 16 vCPUs (AMD EPYC, Intel Xeon).", "RPBE single point on a slab in our DFT code, with a search for lower electronic states, 3 runs (105 to 113 atoms): 51 to 73 s each on 16 vCPUs (AMD EPYC, Intel Xeon).", "rev-vdW-DF2 force constants of an adsorbate by finite differences in our DFT code, 2 runs (113 atoms): 1,077 to 1,467 s each on 16 vCPUs (Intel Xeon)."]}